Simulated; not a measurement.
{"formula": "ZnSe", "space_group": "F-43m", "property": "relaxed structure and ground state", "method": {"name": "HSEsol", "program": "dft", "in_general": "The crystal is relaxed with density functional theory in a plane-wave PAW code, using HSEsol, a hybrid of PBEsol with a quarter of exact exchange at short range, with spin. DFT starts from a learned potential's guess (PET-MAD or PET-OMat) where that lies near the starting structure, and from the starting structure too where the guess goes far. A few collinear magnetic orders are tried wherever a moment survives, and the relaxation keeps the starting symmetry unless such an order lowers it. All this is at 0 K, for perfectly ordered crystals, without zero-point energy, spin–orbit coupling, a Hubbard U or long-range dispersion forces. Here r²SCAN relaxes each crystal first and searches its magnetic orders. HSEsol then relaxes it again on a coarser k-mesh, and its energy is corrected to the usual mesh by the change that r²SCAN shows between the two. In HSE06, where we tested it, that leaves an error of about 2 meV per atom in an insulator, and up to 20 in a metal. Where both functionals give a crystal no moments and a gap of over 0.15 eV, and r²SCAN shows that the coarser mesh displaces its structure, that is corrected in the same way.", "caveats": ["HSEsol keeps HSE06's screening length, which HSE06's authors chose partly by its agreement with 13 solids' measured band gaps, and this crystal may have been among them."]}, "structure": {"cell": {"a": 5.635}, "sites": [["Zn", "4a", 0, 0, 0], ["Se", "4c", 0.25, 0.25, 0.25]], "relaxed_in": "HSEsol", "starting_structure": "a measured one from the Crystallography Open Database", "before_relaxation": {"space_group": "F-43m", "cell": {"a": 5.668}, "sites": [["Zn", "4a", 0, 0, 0], ["Se", "4c", 0.25, 0.25, 0.25]]}}, "values": {"volume_Å3_per_atom": 22.37, "density_g_per_cm3": 5.36, "formation_energy_eV_per_atom": -0.862, "band_gap_eV": 2.35, "least_direct_gap_eV": 2.35, "magnetic_order": "none"}, "measured": ["Measured at an unlisted temperature: a = 5.668 Å (Wyckoff, Crystal Structures, volume 1, 1963; COD 9008857). The relaxed volume is 1.7% smaller."], "notes_on_the_results": {"notes": ["Relaxed ZnSe: space group F-43m, 2 atoms in the primitive cell, 22.37 Å³ per atom, 5.36 g/cm³", "Neighbours: Zn has 4 Se at 2.44 Å [ZnSe₄ tetrahedron]. Se has 4 Zn at 2.44 Å. The shortest Zn–Zn distance is 3.98 Å.", "Formation energy: −0.862 eV per atom, from hcp Zn (space group P6_3/mmc) and trigonal Se (space group P3_121).", "Magnetism: no moments.", "r²SCAN had relaxed the crystal to 22.74 Å³ per atom.", "Band gap (HSEsol): 2.35 eV, direct, at Γ. On this structure r²SCAN's gap is 1.94 eV, and direct."]}, "run_times": {"this_calculation": ["r²SCAN single point, 4 runs (2 atoms): from 1 s (9×9×9 k-mesh) to 4 s (6×6×6 k-mesh, spin-polarised) on 4 vCPUs (Intel Xeon), summing to 8 s.", "r²SCAN relaxation (2 atoms, 6×6×6 k-mesh, 3 steps): 3 s on 4 vCPUs (Intel Xeon).", "HSEsol relaxation (2 atoms, 5×5×5 k-mesh, 4 steps): 10 s on 16 vCPUs (Intel Xeon).", "r²SCAN single point with band energies, 2 runs (2 atoms, 6×6×6 k-mesh): 1 s (bands at 2 k-points) and 2 s (bands at 68 k-points) on 4 vCPUs (Intel Xeon).", "HSEsol single point (2 atoms, 6×6×6 k-mesh): 3 s on 16 vCPUs (Intel Xeon).", "Together these used 4.4 vCPU-minutes."]}}